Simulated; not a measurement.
{"formula": "SnNb2O6", "space_group": "C2/c", "property": "relaxed structure and ground state", "method": {"name": "r²SCANh", "program": "dft", "in_general": "The crystal is relaxed with density functional theory in a plane-wave PAW code, using r²SCANh, a hybrid of r²SCAN with a tenth of exact exchange, with spin. DFT starts from a learned potential's guess (PET-MAD or PET-OMat) where that lies near the starting structure, and from the starting structure too where the guess goes far. A few collinear magnetic orders are tried wherever a moment survives, and the relaxation keeps the starting symmetry unless such an order lowers it. All this is at 0 K, for perfectly ordered crystals, without zero-point energy, spin–orbit coupling, a Hubbard U or long-range dispersion forces. Here r²SCAN relaxes each crystal first and searches its magnetic orders. r²SCANh then relaxes it again on a coarser k-mesh, and its energy is corrected to the usual mesh by the change that r²SCAN shows between the two. That leaves an error of about 2 meV per atom in an insulator, and up to 20 in a metal. Where both functionals give a crystal no moments and a gap of over 0.15 eV, and r²SCAN shows that the coarser mesh displaces its structure, that is corrected in the same way."}, "values": {"volume_Å3_per_atom": 12.92, "density_g_per_cm3": 5.72, "formation_energy_eV_per_atom": -2.59, "band_gap_eV": 2.53, "least_direct_gap_eV": 2.64, "magnetic_order": "none"}, "structure": {"cell": {"a": 17.114, "b": 4.879, "c": 5.574, "beta": 91.37}, "sites": [["Sn", "4e", 0, 0.2273, 0.25], ["Nb", "8f", 0.1699, 0.2411, 0.6752], ["O", "8f", 0.073, 0.0806, 0.5936], ["O", "8f", 0.1435, 0.4602, 0.9266], ["O", "8f", 0.2191, 0.0604, 0.3514]], "relaxed_in": "r²SCANh", "starting_structure": "a measured one from the Crystallography Open Database", "before_relaxation": {"space_group": "C2/c", "cell": {"a": 17.093, "b": 4.877, "c": 5.558, "beta": 90.85}, "sites": [["Sn", "4e", 0, 0.2405, 0.25], ["Nb", "8f", 0.1699, 0.2419, 0.6723], ["O", "8f", 0.0731, 0.0799, 0.5987], ["O", "8f", 0.1426, 0.4581, 0.9308], ["O", "8f", 0.2192, 0.0632, 0.3527]]}}, "measured": ["Measured at an unlisted temperature: a = 17.093 Å, b = 4.877 Å, c = 5.558 Å and β = 90.85° (Ercit and Černý, The Canadian Mineralogist 26, 899, 1988; COD 9004194). The relaxed volume is 0.4% larger. In the measured cell, the relaxed fractional coordinates put every atom within 0.07 Å of its measured place."], "notes_on_the_results": {"notes": ["Relaxed SnNb₂O₆: space group C2/c, 18 atoms in the primitive cell, 12.92 Å³ per atom, 5.72 g/cm³", "Neighbours: Sn has 4 O (2 at 2.15 and 2 at 2.37 Å) [SnO₄, all to one side, with angles of 76, 79, 91 and 145°]. Nb has 6 O at 1.83 to 2.20 Å [NbO₆ octahedron, uneven bonds, angles 76 to 101°]. O1 has 1 Nb at 1.88 Å and 2 Sn at 2.15 and 2.37 Å. O2 has 2 Nb at 1.83 and 2.05 Å (151° apart). O3 has 3 Nb (1 at 1.95, 1 at 2.14 and 1 at 2.20 Å). The shortest Nb–Nb distance is 3.41 Å, Sn–Sn 3.56 Å and Sn–Nb 3.71 Å.", "Formation energy: −2.590 eV per atom, from grey Sn (space group Fd-3m), bcc Nb (space group Im-3m) and O₂ molecules.", "Magnetism: no moments.", "r²SCAN had relaxed the crystal to 13.03 Å³ per atom.", "Band gap (r²SCANh): 2.53 eV, indirect, from the zone-boundary point k = (1, 0, 0) to a point near k = (0.98, 0.27, −0.14). The least direct gap is 2.64 eV, at a point near k = (0.99, 0.21, 0.05). On this structure r²SCAN's gap is 1.96 eV, and its least direct gap is 2.07 eV. Here k is in the reciprocal axes of the conventional cell."]}, "run_times": {"this_calculation": ["r²SCAN single point (18 atoms, 36 k-points, spin-polarised): 3 s on one H100 GPU.", "r²SCAN single point, 3 runs (18 atoms): from 5 s (25 k-points) to 35 s (196 k-points) on 4 vCPUs, summing to 58 s.", "r²SCAN relaxation (18 atoms, 36 k-points, 7 steps): 15 s on 4 vCPUs (AMD EPYC 9R45).", "r²SCANh relaxation (18 atoms, 25 k-points, 7 steps): 32 s on 16 vCPUs (AMD EPYC).", "r²SCAN single point with band energies, 2 runs (18 atoms, 36 k-points): 16 s (bands at 94 k-points) and 22 s (bands at 38 k-points) on 4 vCPUs (Intel Xeon).", "r²SCANh single point with band energies (18 atoms, 36 k-points, bands at 3 k-points): 28 s on 16 vCPUs (Intel Xeon).", "Together these used 23 vCPU-minutes and 3 s of an H100."]}}